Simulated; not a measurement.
{"formula": "LaPdIn4Ga2", "space_group": "P4/mmm", "property": "relaxed structure and formation energy", "method": {"name": "r²SCAN", "program": "dft", "known_error": "On alloys and other crystals with few anions or none in our tests, it missed measured formation enthalpies by 0.05 eV per atom and volumes by 1.5% on average. Its competing phases and elements may have used any of our builds. Put on one zero, their energies agreed within 0.13 meV per atom in nine of ten, but about one magnetic run in fifty ended in another state."}, "notes": ["A learned potential took the relaxation's first steps, and DFT finished it. No distortion of lower symmetry was looked for, except any that an order of spins or orbitals brings, so the crystal may be unstable against one.", "The hull is built from a list of measured and predicted phases of these elements, in the same method. Most of those were relaxed by a learned potential and then loosely by DFT, which in a few left the potential's cell as it was.", "In our tests the cohesive energies of 22 transition metals missed by 0.4 eV per atom on average, and a compound carries its elements' errors in proportion.", "The states at the Fermi level are averaged over about 0.1 eV.", "Our list of phases has no other structure of this formula, so none was compared."], "structure": {"cell": {"a": 4.594, "c": 8.634}, "sites": [["La", "1a", 0, 0, 0], ["Pd", "1b", 0, 0, 0.5], ["In", "4i", 0, 0.5, 0.3227], ["Ga", "2h", 0.5, 0.5, 0.1386]], "relaxed_in": "r²SCAN", "before_relaxation": {"source": "a guess, made by putting other elements into another crystal's structure, and relaxing or resizing it with learned potentials", "space_group": "P4/mmm", "cell": {"a": 4.554, "c": 8.667}, "sites": [["La", "1a", 0, 0, 0], ["Pd", "1b", 0, 0, 0.5], ["In", "4i", 0, 0.5, 0.3211], ["Ga", "2h", 0.5, 0.5, 0.136]]}}, "values": {"formation_energy_eV_per_atom": -0.537, "energy_above_hull_meV_per_atom": 0, "cohesive_energy_eV_per_atom": 3.45, "band_gap_eV": 0.0, "states_at_fermi_level_per_eV_per_atom": 0.29, "unenhanced_sommerfeld_coefficient_mJ_per_K2_per_mol_of_atoms": 0.69, "density_g_per_cm3": 7.69, "volume_Å3_per_atom": 22.77, "magnetic_order": "none", "dimensions_of_bonding": 3, "is_polar": false, "nearest_neighbours_Å": {"Ga–Ga": 2.39, "Pd–In": 2.76, "La–Ga": 3.46}, "neighbours": {"La": "8 Ga at 3.46 Å and 8 In at 3.61 Å", "Pd": "8 In at 2.76 Å [cube]", "In": "2 Pd at 2.76 Å, 2 Ga at 2.79 Å, 5 In (1 at 3.06 and 4 at 3.25 Å) and 2 La at 3.61 Å", "Ga": "1 Ga at 2.39 Å, 4 In at 2.79 Å and 4 La at 3.46 Å"}, "lowest_mixture_of_other_formulas": [{"formula": "LaPdIn5", "space_group": "P4/mmm", "share_of_atoms": 0.385, "formation_energy_eV_per_atom": -0.565, "structure_is_from": "Alexandria"}, {"formula": "La2PdGa10", "space_group": "I4/mmm", "share_of_atoms": 0.325, "formation_energy_eV_per_atom": -0.587, "structure_is_by_analogy": true}, {"formula": "Pd3In7", "space_group": "Im-3m", "share_of_atoms": 0.15, "formation_energy_eV_per_atom": -0.458, "structure_is_from": "the Materials Project"}, {"formula": "LaIn6", "space_group": "P4/nbm", "share_of_atoms": 0.14, "formation_energy_eV_per_atom": -0.353, "structure_is_by_analogy": true}], "energy_above_that_mixture_meV_per_atom": -11}, "notes_on_the_results": {"notes": ["The formation energy is relative to double hcp La, fcc Pd (ferromagnetic in r²SCAN, unlike the real metal; the moments lower that metal by about 10 meV per Pd atom), tetragonal In and α-Ga.", "The relaxed crystal is itself among the listed phases, one built by analogy with a form of LaPdGa₂Al₄.", "No lower state came from starting with parallel or opposed spins."]}, "run_times": {"relaxation_and_ground_state": ["The learned potential PET-MAD, first guess at the structure, which DFT may not use (8 atoms): 10 s on 4 vCPUs (AMD EPYC).", "r²SCAN single point, 11 runs: from 7 s (8 atoms, 75 k-points, spin-polarised) to 30 s (16 atoms, 98 k-points, spin-polarised, light settings) on 4 vCPUs (AMD EPYC), summing to 2.7 min.", "r²SCAN single point (16 atoms, 128 k-points, spin-polarised, light settings): 14 s on 16 vCPUs (AMD EPYC).", "r²SCAN relaxation (8 atoms, 192 k-points, 6 steps): 16 s on 4 vCPUs (AMD EPYC).", "r²SCAN relaxation (8 atoms, 486 k-points, 5 steps): 11 s on 16 vCPUs (AMD EPYC).", "r²SCAN single point with band energies (8 atoms, 294 k-points, bands at 126 k-points): 17 s on 4 vCPUs (AMD EPYC).", "Together these used 20 vCPU-minutes."]}}